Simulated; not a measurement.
{"material": "amorphous Ga₀.₅Ta₀.₅O₁.₄₅N₀.₃₆ on GaN", "family": "amorphous insulators on GaN and silicon carbide", "design": {"channel": "GaN", "host": "Ga", "guest": "Ta", "share": 0.5, "nitrogen": 0.2}, "what": "one periodic stack of amorphous Ga₀.₅Ta₀.₅O₁.₄₅N₀.₃₆ and GaN(0001), with two interfaces", "formula": "Ga140Ta20H18N136O65", "method": "Quenched from the melt with the learned potential PET-MAD, and partly relaxed in r²SCAN with the channel's inner planes held. The barriers use this stack's line-up, HSE06 edges for the channel, and dielectric-dependent PBE0 edges for the vibrating glass. The channel is two mirrored halves, whose backs are capped with hydrogen and face each other across a gap.", "check_against_measurements": {"summary": "Barriers for holes were compared with 18 photoemission values from three groups, mostly of simple oxides on GaN. A change of insulator within one group's values was 0.63 eV off, against 1.03 eV for predicting no change, but among the metal oxides alone it was hardly better than predicting no change. Barriers for electrons failed the same check (1.6 eV off, no better than no change), and oxynitrides, the interface's own dipole and the other properties are unchecked.", "properties": {"barrier for holes": {"bar": "missed, with an error in a change of 0.63 eV, where 0.5 was allowed and predicting no change gives 1.03", "least_change_taken_as_resolved": "0.65 eV"}}, "failed": {"barrier for electrons": "an error in a change of 1.63 eV, against a bar of 0.50 and 1.60 for predicting no change"}}, "known_limit": "Against 12 measured cases on GaN and SiC, ten of this method's conduction edges were within about 0.8 eV, as often high as low. MgO's was about 3 eV too low, and that of an oxide of Al and Ti 1.5 eV too high. So a change in the barrier for electrons between insulators was no better than predicting none.", "caveats": ["By our own rule, a cell is partly crystallised if its cations' strongest Bragg peak is over half a perfect crystal's. Glassy ones have 0.15 to 0.4 of it, and some lie between.", "The hybrid's gaps of these glasses can miss those of real films by about 2 eV either way. Silica's is 9.9 eV against a measured 8.9 (Afanas'ev and Stesmans, 2000), and MgO's barriers on GaN are 2.3 eV for holes and 0.1 for electrons, against a measured 1.2 and 2.8 (Supardan and colleagues, 2019)."], "against_photoemission": "This very pair wasn't compared. In the check's Ga₂O₃ on GaN, the insulator's conduction edge over the channel's valence edge is 0.38 eV below one group's measured value, and the barrier for holes is within 0.1 eV of one group's measured value. In the check's Ta₂O₅ on GaN, the insulator's conduction edge over the channel's valence edge is 0.78 eV above one group's measured value, and the barrier for holes is 0.44 eV above one group's measured value. Nitrogen moves the valence edge, and this design may miss by another amount.", "quench_ps": 13.8, "partly_crystallised": false, "strongest_bragg_peak_of_the_cations": 0.234, "barriers_ev": {"electrons": 1.342, "holes": 0.184}, "r2scan_gap_at_one_k_point_ev": 1.83, "largest_force_left_ev_angstrom": 0.127, "structure_from_learned_potential": {"lattice_angstrom": [[9.567, 5.524, 0.0], [-9.567, 5.524, 0.0], [0.0, 0.0, 46.59]], "sites_fractional": [["Ga", 0.9995, 0.4991, 0.601], ["Ga", 0.1599, 0.8314, 0.6031], ["Ga", 0.9983, 0.0003, 0.6008], ["Ga", 0.1655, 0.3326, 0.6049], ["Ga", 0.3297, 0.6683, 0.6007], ["Ga", 0.3311, 0.1643, 0.6037], ["Ga", 0.498, 0.5036, 0.6031], ["Ga", 0.6622, 0.836, 0.6014], ["Ga", 0.4995, 0.002, 0.5994], ["Ga", 0.6665, 0.3363, 0.6036], ["Ga", 0.8291, 0.6722, 0.6029], ["Ga", 0.8366, 0.1694, 0.5983], ["N", 0.1638, 0.6684, 0.5879], ["N", 0.329, 0.998, 0.5887], ["N", 0.1672, 0.1685, 0.5889], ["N", 0.3304, 0.5004, 0.5895], ["N", 0.4964, 0.8335, 0.587], ["N", 0.4983, 0.3346, 0.5904], ["N", 0.6637, 0.6688, 0.5882], ["N", 0.8309, 0.9988, 0.5877], ["N", 0.6675, 0.1718, 0.5873], ["N", 0.8317, 0.5043, 0.5901], ["N", 0.9962, 0.8325, 0.588], ["N", 0.0038, 0.3357, 0.5875], ["Ga", 0.1665, 0.6675, 0.5463], ["Ga", 0.3319, 0.9996, 0.5467], ["Ga", 0.1672, 0.1676, 0.547], ["Ga", 0.3326, 0.4994, 0.5471], ["Ga", 0.4997, 0.833, 0.5457], ["Ga", 0.4997, 0.3333, 0.5474], ["Ga", 0.6664, 0.6668, 0.5465], ["Ga", 0.833, 0.9991, 0.5459], ["Ga", 0.6667, 0.1679, 0.5458], ["Ga", 0.8328, 0.5007, 0.5471], ["Ga", 0.9996, 0.8328, 0.5464], ["Ga", 0.0019, 0.3343, 0.546], ["N", 0.0, 0.5, 0.5327], ["N", 0.1667, 0.8333, 0.5327], ["N", 0.0, 0.0, 0.5327], ["N", 0.1667, 0.3333, 0.5327], ["N", 0.3333, 0.6667, 0.5327], ["N", 0.3333, 0.1667, 0.5327], ["N", 0.5, 0.5, 0.5327], ["N", 0.6667, 0.8333, 0.5327], ["N", 0.5, 0.0, 0.5327], ["N", 0.6667, 0.3333, 0.5327], ["N", 0.8333, 0.6667, 0.5327], ["N", 0.8333, 0.1667, 0.5327], ["Ga", 0.0, 0.5, 0.4907], ["Ga", 0.1667, 0.8333, 0.4907], ["Ga", 0.0, 0.0, 0.4907], ["Ga", 0.1667, 0.3333, 0.4907], ["Ga", 0.3333, 0.6667, 0.4907], ["Ga", 0.3333, 0.1667, 0.4907], ["Ga", 0.5, 0.5, 0.4907], ["Ga", 0.6667, 0.8333, 0.4907], ["Ga", 0.5, 0.0, 0.4907], ["Ga", 0.6667, 0.3333, 0.4907], ["Ga", 0.8333, 0.6667, 0.4907], ["Ga", 0.8333, 0.1667, 0.4907], ["N", 0.1667, 0.6667, 0.477], ["N", 0.3333, 1.0, 0.477], ["N", 0.1667, 0.1667, 0.477], ["N", 0.3333, 0.5, 0.477], ["N", 0.5, 0.8333, 0.477], ["N", 0.5, 0.3333, 0.477], ["N", 0.6667, 0.6667, 0.477], ["N", 0.8333, 1.0, 0.477], ["N", 0.6667, 0.1667, 0.477], ["N", 0.8333, 0.5, 0.477], ["N", 0.0, 0.8333, 0.477], ["N", 1.0, 0.3333, 0.477], ["Ga", 0.1667, 0.6667, 0.435], ["Ga", 0.3333, 1.0, 0.435], ["Ga", 0.1667, 0.1667, 0.435], ["Ga", 0.3333, 0.5, 0.435], ["Ga", 0.5, 0.8333, 0.435], ["Ga", 0.5, 0.3333, 0.435], ["Ga", 0.6667, 0.6667, 0.435], ["Ga", 0.8333, 1.0, 0.435], ["Ga", 0.6667, 0.1667, 0.435], ["Ga", 0.8333, 0.5, 0.435], ["Ga", 0.0, 0.8333, 0.435], ["Ga", 1.0, 0.3333, 0.435], ["N", 0.0, 0.5, 0.4212], ["N", 0.1667, 0.8333, 0.4212], ["N", 0.0, 0.0, 0.4212], ["N", 0.1667, 0.3333, 0.4212], ["N", 0.3333, 0.6667, 0.4212], ["N", 0.3333, 0.1667, 0.4212], ["N", 0.5, 0.5, 0.4212], ["N", 0.6667, 0.8333, 0.4212], ["N", 0.5, 0.0, 0.4212], ["N", 0.6667, 0.3333, 0.4212], ["N", 0.8333, 0.6667, 0.4212], ["N", 0.8333, 0.1667, 0.4212], ["Ga", 0.0, 0.5, 0.3792], ["Ga", 0.1667, 0.8333, 0.3792], ["Ga", 0.0, 0.0, 0.3792], ["Ga", 0.1667, 0.3333, 0.3792], ["Ga", 0.3333, 0.6667, 0.3792], ["Ga", 0.3333, 0.1667, 0.3792], ["Ga", 0.5, 0.5, 0.3792], ["Ga", 0.6667, 0.8333, 0.3792], ["Ga", 0.5, 0.0, 0.3792], ["Ga", 0.6667, 0.3333, 0.3792], ["Ga", 0.8333, 0.6667, 0.3792], ["Ga", 0.8333, 0.1667, 0.3792], ["N", 0.1667, 0.6667, 0.3655], ["N", 0.3333, 1.0, 0.3655], ["N", 0.1667, 0.1667, 0.3655], ["N", 0.3333, 0.5, 0.3655], ["N", 0.5, 0.8333, 0.3655], ["N", 0.5, 0.3333, 0.3655], ["N", 0.6667, 0.6667, 0.3655], ["N", 0.8333, 1.0, 0.3655], ["N", 0.6667, 0.1667, 0.3655], ["N", 0.8333, 0.5, 0.3655], ["N", 0.0, 0.8333, 0.3655], ["N", 1.0, 0.3333, 0.3655], ["H", 0.3333, 1.0, 0.3436], ["H", 0.1667, 0.1667, 0.3436], ["H", 0.3333, 0.5, 0.3436], ["H", 0.5, 0.8333, 0.3436], ["H", 0.6667, 0.6667, 0.3436], ["H", 0.6667, 0.1667, 0.3436], ["H", 0.8333, 0.5, 0.3436], ["H", 0.0, 0.8333, 0.3436], ["H", 1.0, 0.3333, 0.3436], ["Ga", 0.9988, 0.5013, 0.0012], ["Ga", 0.1654, 0.8321, 0.0001], ["Ga", 0.0001, 0.0002, 0.0027], ["Ga", 0.1648, 0.3346, 0.001], ["Ga", 0.3408, 0.6688, 0.0002], ["Ga", 0.3287, 0.161, 0.9975], ["Ga", 0.5027, 0.4978, 0.9977], ["Ga", 0.6698, 0.8336, 0.0009], ["Ga", 0.5041, 0.9984, 0.0002], ["Ga", 0.6638, 0.328, 0.9996], ["Ga", 0.8333, 0.6693, 0.0007], ["Ga", 0.8374, 0.1706, 0.0], ["N", 0.1699, 0.6671, 0.0131], ["N", 0.335, 0.998, 0.0125], ["N", 0.1682, 0.1693, 0.0138], ["N", 0.336, 0.4977, 0.0135], ["N", 0.5042, 0.8349, 0.015], ["N", 0.496, 0.3284, 0.0121], ["N", 0.6646, 0.664, 0.0139], ["N", 0.8342, 0.0033, 0.0144], ["N", 0.6694, 0.1654, 0.0141], ["N", 0.8295, 0.4984, 0.0135], ["N", 0.0008, 0.8332, 0.015], ["N", 1.0, 0.3359, 0.0144], ["Ga", 0.1677, 0.667, 0.0555], ["Ga", 0.3339, 0.0002, 0.0551], ["Ga", 0.1679, 0.1676, 0.0557], ["Ga", 0.3345, 0.4999, 0.0554], ["Ga", 0.5007, 0.8338, 0.0561], ["Ga", 0.499, 0.3327, 0.0547], ["Ga", 0.6658, 0.6659, 0.0556], ["Ga", 0.833, 0.0006, 0.0561], ["Ga", 0.6672, 0.1664, 0.0557], ["Ga", 0.8323, 0.4994, 0.0556], ["Ga", 0.0001, 0.8329, 0.0563], ["Ga", 0.9999, 0.3333, 0.0561], ["N", 0.0, 0.5, 0.0695], ["N", 0.1667, 0.8333, 0.0695], ["N", 0.0, 0.0, 0.0695], ["N", 0.1667, 0.3333, 0.0695], ["N", 0.3333, 0.6667, 0.0695], ["N", 0.3333, 0.1667, 0.0695], ["N", 0.5, 0.5, 0.0695], ["N", 0.6667, 0.8333, 0.0695], ["N", 0.5, 0.0, 0.0695], ["N", 0.6667, 0.3333, 0.0695], ["N", 0.8333, 0.6667, 0.0695], ["N", 0.8333, 0.1667, 0.0695], ["Ga", 0.0, 0.5, 0.1115], ["Ga", 0.1667, 0.8333, 0.1115], ["Ga", 0.0, 0.0, 0.1115], ["Ga", 0.1667, 0.3333, 0.1115], ["Ga", 0.3333, 0.6667, 0.1115], ["Ga", 0.3333, 0.1667, 0.1115], ["Ga", 0.5, 0.5, 0.1115], ["Ga", 0.6667, 0.8333, 0.1115], ["Ga", 0.5, 0.0, 0.1115], ["Ga", 0.6667, 0.3333, 0.1115], ["Ga", 0.8333, 0.6667, 0.1115], ["Ga", 0.8333, 0.1667, 0.1115], ["N", 0.1667, 0.6667, 0.1252], ["N", 0.3333, 1.0, 0.1252], ["N", 0.1667, 0.1667, 0.1252], ["N", 0.3333, 0.5, 0.1252], ["N", 0.5, 0.8333, 0.1252], ["N", 0.5, 0.3333, 0.1252], ["N", 0.6667, 0.6667, 0.1252], ["N", 0.8333, 1.0, 0.1252], ["N", 0.6667, 0.1667, 0.1252], ["N", 0.8333, 0.5, 0.1252], ["N", 0.0, 0.8333, 0.1252], ["N", 1.0, 0.3333, 0.1252], ["Ga", 0.1667, 0.6667, 0.1672], ["Ga", 0.3333, 1.0, 0.1672], ["Ga", 0.1667, 0.1667, 0.1672], ["Ga", 0.3333, 0.5, 0.1672], ["Ga", 0.5, 0.8333, 0.1672], ["Ga", 0.5, 0.3333, 0.1672], ["Ga", 0.6667, 0.6667, 0.1672], ["Ga", 0.8333, 1.0, 0.1672], ["Ga", 0.6667, 0.1667, 0.1672], ["Ga", 0.8333, 0.5, 0.1672], ["Ga", 0.0, 0.8333, 0.1672], ["Ga", 1.0, 0.3333, 0.1672], ["N", 0.0, 0.5, 0.181], ["N", 0.1667, 0.8333, 0.181], ["N", 0.0, 0.0, 0.181], ["N", 0.1667, 0.3333, 0.181], ["N", 0.3333, 0.6667, 0.181], ["N", 0.3333, 0.1667, 0.181], ["N", 0.5, 0.5, 0.181], ["N", 0.6667, 0.8333, 0.181], ["N", 0.5, 0.0, 0.181], ["N", 0.6667, 0.3333, 0.181], ["N", 0.8333, 0.6667, 0.181], ["N", 0.8333, 0.1667, 0.181], ["Ga", 0.0, 0.5, 0.223], ["Ga", 0.1667, 0.8333, 0.223], ["Ga", 0.0, 0.0, 0.223], ["Ga", 0.1667, 0.3333, 0.223], ["Ga", 0.3333, 0.6667, 0.223], ["Ga", 0.3333, 0.1667, 0.223], ["Ga", 0.5, 0.5, 0.223], ["Ga", 0.6667, 0.8333, 0.223], ["Ga", 0.5, 0.0, 0.223], ["Ga", 0.6667, 0.3333, 0.223], ["Ga", 0.8333, 0.6667, 0.223], ["Ga", 0.8333, 0.1667, 0.223], ["N", 0.1667, 0.6667, 0.2367], ["N", 0.3333, 1.0, 0.2367], ["N", 0.1667, 0.1667, 0.2367], ["N", 0.3333, 0.5, 0.2367], ["N", 0.5, 0.8333, 0.2367], ["N", 0.5, 0.3333, 0.2367], ["N", 0.6667, 0.6667, 0.2367], ["N", 0.8333, 1.0, 0.2367], ["N", 0.6667, 0.1667, 0.2367], ["N", 0.8333, 0.5, 0.2367], ["N", 0.0, 0.8333, 0.2367], ["N", 1.0, 0.3333, 0.2367], ["H", 0.3333, 1.0, 0.2586], ["H", 0.1667, 0.1667, 0.2586], ["H", 0.3333, 0.5, 0.2586], ["H", 0.5, 0.8333, 0.2586], ["H", 0.6667, 0.6667, 0.2586], ["H", 0.6667, 0.1667, 0.2586], ["H", 0.8333, 0.5, 0.2586], ["H", 0.0, 0.8333, 0.2586], ["H", 1.0, 0.3333, 0.2586], ["O", 0.6313, 0.8311, 0.6409], ["O", 0.826, 0.8669, 0.6872], ["O", 0.5181, 0.3306, 0.7281], ["Ga", 0.1012, 0.6568, 0.6634], ["N", 0.3855, 0.7948, 0.907], ["N", 0.2972, 0.9297, 0.8607], ["Ta", 0.6414, 0.6802, 0.667], ["Ga", 0.3576, 0.8375, 0.7642], ["N", 0.7687, 0.4477, 0.8065], ["Ta", 0.0318, 0.591, 0.7268], ["Ta", 0.6869, 0.1621, 0.656], ["N", 0.8337, 0.676, 0.9599], ["Ga", 0.238, 0.6294, 0.8922], ["Ga", 0.8083, 0.4063, 0.7681], ["N", 0.3923, 0.6831, 0.9615], ["O", 0.9749, 0.436, 0.7497], ["O", 0.5346, 0.1145, 0.9049], ["Ga", 0.8497, 0.0143, 0.9414], ["Ta", 0.0945, 0.9948, 0.7821], ["Ta", 0.5888, 0.7494, 0.8673], ["N", 0.129, 0.8186, 0.644], ["O", 0.0207, 0.0879, 0.8025], ["O", 0.6995, 0.076, 0.6904], ["Ga", 0.4484, 0.9515, 0.8826], ["O", 0.4629, 0.5494, 0.8759], ["Ga", 0.3608, 0.9759, 0.8235], ["O", 0.7829, 0.5568, 0.9114], ["N", 0.5242, 0.0112, 0.6399], ["O", 0.5253, 0.74, 0.6888], ["O", 0.9258, 0.4599, 0.859], ["O", 0.0206, 0.4966, 0.6402], ["Ta", 0.3291, 0.4338, 0.8486], ["O", 0.9927, 0.0036, 0.9634], ["Ga", 0.8482, 0.7286, 0.762], ["O", 0.6862, 0.2144, 0.76], ["O", 0.6481, 0.3684, 0.863], ["O", 0.7339, 0.9245, 0.8004], ["O", 0.6792, 0.3202, 0.6436], ["O", 0.0241, 0.1539, 0.6978], ["O", 0.9794, 0.9075, 0.7451], ["O", 0.2279, 0.4832, 0.9148], ["O", 0.3993, 0.0139, 0.7515], ["O", 0.6379, 0.2745, 0.9617], ["O", 0.9619, 0.8026, 0.794], ["O", 0.7001, 0.8447, 0.9613], ["Ta", 0.6607, 0.1615, 0.9345], ["Ta", 0.1199, 0.9022, 0.8728], ["Ga", 0.021, 0.2542, 0.8171], ["N", 0.146, 0.0089, 0.687], ["O", 0.5361, 0.1334, 0.8245], ["O", 0.9916, 0.5095, 0.9611], ["Ta", 0.5218, 0.825, 0.9361], ["O", 0.8748, 0.2203, 0.7945], ["Ga", 0.0997, 0.0658, 0.7211], ["O", 0.2678, 0.5957, 0.854], ["N", 0.8337, 0.564, 0.7436], ["O", 0.5545, 0.8964, 0.7653], ["O", 0.0553, 0.5601, 0.91], ["O", 0.5231, 0.5408, 0.642], ["O", 0.9944, 0.2512, 0.9055], ["O", 0.0027, 0.9927, 0.6403], ["Ga", 0.793, 0.423, 0.8873], ["Ta", 0.5661, 0.7387, 0.7868], ["O", 0.7001, 0.0132, 0.921], ["O", 0.3695, 0.6455, 0.7787], ["Ta", 0.6743, 0.625, 0.9341], ["O", 0.8626, 0.1891, 0.959], ["N", 0.5069, 0.4978, 0.9552], ["O", 0.2168, 0.0681, 0.9009], ["O", 0.9858, 0.7038, 0.6934], ["Ga", 0.0998, 0.4132, 0.6658], ["O", 0.1604, 0.3679, 0.9613], ["Ta", 0.4121, 0.1878, 0.7542], ["O", 0.1246, 0.8191, 0.9604], ["Ta", 0.736, 0.081, 0.771], ["N", 0.1671, 0.3198, 0.6457], ["N", 0.0481, 0.8088, 0.9099], ["O", 0.3575, 0.8921, 0.6846], ["Ta", 0.584, 0.3211, 0.8249], ["N", 0.6246, 0.7406, 0.9109], ["O", 0.2745, 0.1094, 0.9597], ["Ga", 0.8342, 0.0335, 0.7019], ["O", 0.9726, 0.016, 0.913], ["O", 0.437, 0.3639, 0.8326], ["O", 0.8163, 0.7074, 0.6433], ["O", 0.1868, 0.731, 0.7454], ["O", 0.5157, 0.6629, 0.8254], ["Ta", 0.939, 0.5719, 0.8287], ["O", 0.1956, 0.409, 0.816], ["Ga", 0.279, 0.9825, 0.6648], ["Ta", 0.9762, 0.6595, 0.9372], ["O", 0.2496, 0.0215, 0.8019], ["O", 0.8412, 0.1765, 0.6382], ["O", 0.0412, 0.0009, 0.8548], ["O", 0.5345, 0.9881, 0.9605], ["O", 0.5631, 0.9008, 0.8616], ["O", 0.9946, 0.7353, 0.8506], ["Ga", 0.3416, 0.505, 0.9461], ["O", 0.7653, 0.8124, 0.8532], ["O", 0.6462, 0.5788, 0.6972], ["O", 0.2025, 0.288, 0.8691], ["O", 0.3256, 0.6942, 0.6412], ["N", 0.2167, 0.1409, 0.7525], ["Ta", 0.9757, 0.8406, 0.6698], ["O", 0.3105, 0.1398, 0.6433], ["O", 0.8183, 0.3254, 0.9165], ["N", 0.1061, 0.5393, 0.6932], ["O", 0.9206, 0.1439, 0.8486], ["O", 0.8252, 0.0544, 0.7411], ["N", 0.6485, 0.6577, 0.7628], ["Ga", 0.0289, 0.138, 0.8804], ["Ta", 0.4659, 0.8334, 0.6635], ["Ga", 0.6426, 0.5194, 0.7337], ["O", 0.0789, 0.5829, 0.8064], ["Ga", 0.8709, 0.9697, 0.8312], ["O", 0.338, 0.8229, 0.8044], ["Ta", 0.0293, 0.3834, 0.9316], ["Ga", 0.2604, 0.624, 0.8128], ["O", 0.4941, 0.291, 0.7862], ["Ta", 0.1248, 0.9897, 0.9354], ["Ga", 0.1411, 0.1524, 0.6609]]}, "structure_after_r2scan": {"lattice_angstrom": [[9.567, 5.524, 0.0], [-9.567, 5.524, 0.0], [0.0, 0.0, 46.59]], "sites_fractional": [["Ga", 0.0012, 0.4972, 0.6005], ["Ga", 0.1599, 0.83, 0.6034], ["Ga", 0.998, 0.9975, 0.6015], ["Ga", 0.1646, 0.3291, 0.6054], ["Ga", 0.3314, 0.6692, 0.6019], ["Ga", 0.3307, 0.1621, 0.6039], ["Ga", 0.4977, 0.5012, 0.6029], ["Ga", 0.6623, 0.8336, 0.6016], ["Ga", 0.5009, 0.0013, 0.5993], ["Ga", 0.6663, 0.3345, 0.6036], ["Ga", 0.8294, 0.6694, 0.603], ["Ga", 0.8362, 0.1687, 0.5993], ["N", 0.166, 0.6685, 0.588], ["N", 0.3293, 0.9964, 0.5888], ["N", 0.1668, 0.1658, 0.589], ["N", 0.3299, 0.4999, 0.59], ["N", 0.4971, 0.832, 0.5872], ["N", 0.4979, 0.3324, 0.5903], ["N", 0.6645, 0.6673, 0.5883], ["N", 0.831, 0.9983, 0.5884], ["N", 0.6688, 0.1713, 0.5871], ["N", 0.8326, 0.5024, 0.5901], ["N", 0.9961, 0.8304, 0.5881], ["N", 0.0034, 0.3325, 0.5874], ["Ga", 0.1672, 0.6678, 0.5465], ["Ga", 0.3319, 0.9995, 0.5468], ["Ga", 0.1671, 0.1674, 0.5472], ["Ga", 0.3323, 0.4995, 0.5474], ["Ga", 0.4995, 0.8327, 0.5458], ["Ga", 0.4995, 0.3329, 0.5475], ["Ga", 0.6666, 0.6667, 0.5466], ["Ga", 0.8331, 0.9993, 0.5463], ["Ga", 0.6672, 0.168, 0.5458], ["Ga", 0.8328, 0.5005, 0.5472], ["Ga", 0.9996, 0.8326, 0.5466], ["Ga", 0.0016, 0.3335, 0.5461], ["N", 0.0, 0.5, 0.5327], ["N", 0.1667, 0.8333, 0.5327], ["N", 0.0, 0.0, 0.5327], ["N", 0.1667, 0.3333, 0.5327], ["N", 0.3333, 0.6667, 0.5327], ["N", 0.3333, 0.1667, 0.5327], ["N", 0.5, 0.5, 0.5327], ["N", 0.6667, 0.8333, 0.5327], ["N", 0.5, 0.0, 0.5327], ["N", 0.6667, 0.3333, 0.5327], ["N", 0.8333, 0.6667, 0.5327], ["N", 0.8333, 0.1667, 0.5327], ["Ga", 0.0, 0.5, 0.4907], ["Ga", 0.1667, 0.8333, 0.4907], ["Ga", 0.0, 0.0, 0.4907], ["Ga", 0.1667, 0.3333, 0.4907], ["Ga", 0.3333, 0.6667, 0.4907], ["Ga", 0.3333, 0.1667, 0.4907], ["Ga", 0.5, 0.5, 0.4907], ["Ga", 0.6667, 0.8333, 0.4907], ["Ga", 0.5, 0.0, 0.4907], ["Ga", 0.6667, 0.3333, 0.4907], ["Ga", 0.8333, 0.6667, 0.4907], ["Ga", 0.8333, 0.1667, 0.4907], ["N", 0.1667, 0.6667, 0.477], ["N", 0.3333, 1.0, 0.477], ["N", 0.1667, 0.1667, 0.477], ["N", 0.3333, 0.5, 0.477], ["N", 0.5, 0.8333, 0.477], ["N", 0.5, 0.3333, 0.477], ["N", 0.6667, 0.6667, 0.477], ["N", 0.8333, 1.0, 0.477], ["N", 0.6667, 0.1667, 0.477], ["N", 0.8333, 0.5, 0.477], ["N", 0.0, 0.8333, 0.477], ["N", 1.0, 0.3333, 0.477], ["Ga", 0.1667, 0.6667, 0.435], ["Ga", 0.3333, 1.0, 0.435], ["Ga", 0.1667, 0.1667, 0.435], ["Ga", 0.3333, 0.5, 0.435], ["Ga", 0.5, 0.8333, 0.435], ["Ga", 0.5, 0.3333, 0.435], ["Ga", 0.6667, 0.6667, 0.435], ["Ga", 0.8333, 1.0, 0.435], ["Ga", 0.6667, 0.1667, 0.435], ["Ga", 0.8333, 0.5, 0.435], ["Ga", 0.0, 0.8333, 0.435], ["Ga", 1.0, 0.3333, 0.435], ["N", 0.0, 0.5, 0.4212], ["N", 0.1667, 0.8333, 0.4212], ["N", 0.0, 0.0, 0.4212], ["N", 0.1667, 0.3333, 0.4212], ["N", 0.3333, 0.6667, 0.4212], ["N", 0.3333, 0.1667, 0.4212], ["N", 0.5, 0.5, 0.4212], ["N", 0.6667, 0.8333, 0.4212], ["N", 0.5, 0.0, 0.4212], ["N", 0.6667, 0.3333, 0.4212], ["N", 0.8333, 0.6667, 0.4212], ["N", 0.8333, 0.1667, 0.4212], ["Ga", 0.0, 0.5, 0.3792], ["Ga", 0.1667, 0.8333, 0.3792], ["Ga", 0.0, 0.0, 0.3792], ["Ga", 0.1667, 0.3333, 0.3792], ["Ga", 0.3333, 0.6667, 0.3792], ["Ga", 0.3333, 0.1667, 0.3792], ["Ga", 0.5, 0.5, 0.3792], ["Ga", 0.6667, 0.8333, 0.3792], ["Ga", 0.5, 0.0, 0.3792], ["Ga", 0.6667, 0.3333, 0.3792], ["Ga", 0.8333, 0.6667, 0.3792], ["Ga", 0.8333, 0.1667, 0.3792], ["N", 0.1667, 0.6667, 0.3655], ["N", 0.3333, 1.0, 0.3655], ["N", 0.1667, 0.1667, 0.3655], ["N", 0.3333, 0.5, 0.3655], ["N", 0.5, 0.8333, 0.3655], ["N", 0.5, 0.3333, 0.3655], ["N", 0.6667, 0.6667, 0.3655], ["N", 0.8333, 1.0, 0.3655], ["N", 0.6667, 0.1667, 0.3655], ["N", 0.8333, 0.5, 0.3655], ["N", 0.0, 0.8333, 0.3655], ["N", 1.0, 0.3333, 0.3655], ["H", 0.3333, 1.0, 0.3436], ["H", 0.1667, 0.1667, 0.3436], ["H", 0.3333, 0.5, 0.3436], ["H", 0.5, 0.8333, 0.3436], ["H", 0.6667, 0.6667, 0.3436], ["H", 0.6667, 0.1667, 0.3436], ["H", 0.8333, 0.5, 0.3436], ["H", 0.0, 0.8333, 0.3436], ["H", 1.0, 0.3333, 0.3436], ["Ga", 0.0003, 0.5024, 0.0009], ["Ga", 0.1659, 0.8327, 0.0], ["Ga", 0.0015, 0.0015, 0.0027], ["Ga", 0.1659, 0.3359, 0.0006], ["Ga", 0.3425, 0.67, 0.9998], ["Ga", 0.3294, 0.1612, 0.9978], ["Ga", 0.5038, 0.4983, 0.9976], ["Ga", 0.671, 0.8343, 0.0006], ["Ga", 0.5056, 0.9993, 0.9999], ["Ga", 0.6649, 0.3287, 0.9995], ["Ga", 0.8345, 0.6702, 0.0002], ["Ga", 0.8384, 0.1717, 0.9998], ["N", 0.1712, 0.668, 0.013], ["N", 0.3362, 0.9981, 0.0126], ["N", 0.1693, 0.1707, 0.0138], ["N", 0.3373, 0.4989, 0.0133], ["N", 0.5058, 0.836, 0.0148], ["N", 0.4972, 0.329, 0.0121], ["N", 0.666, 0.6648, 0.0138], ["N", 0.8353, 0.0043, 0.0143], ["N", 0.6703, 0.1661, 0.0141], ["N", 0.8311, 0.4994, 0.0133], ["N", 0.0016, 0.8342, 0.0149], ["N", 0.0012, 0.337, 0.0142], ["Ga", 0.1678, 0.6672, 0.0553], ["Ga", 0.3341, 1.0, 0.055], ["Ga", 0.1679, 0.168, 0.0557], ["Ga", 0.3346, 0.5, 0.0552], ["Ga", 0.5009, 0.834, 0.0559], ["Ga", 0.4992, 0.3329, 0.0547], ["Ga", 0.666, 0.666, 0.0555], ["Ga", 0.8329, 0.0007, 0.0559], ["Ga", 0.6672, 0.1664, 0.0556], ["Ga", 0.8325, 0.4997, 0.0554], ["Ga", 1.0, 0.8329, 0.0562], ["Ga", 1.0, 0.3335, 0.056], ["N", 0.0, 0.5, 0.0695], ["N", 0.1667, 0.8333, 0.0695], ["N", 0.0, 0.0, 0.0695], ["N", 0.1667, 0.3333, 0.0695], ["N", 0.3333, 0.6667, 0.0695], ["N", 0.3333, 0.1667, 0.0695], ["N", 0.5, 0.5, 0.0695], ["N", 0.6667, 0.8333, 0.0695], ["N", 0.5, 0.0, 0.0695], ["N", 0.6667, 0.3333, 0.0695], ["N", 0.8333, 0.6667, 0.0695], ["N", 0.8333, 0.1667, 0.0695], ["Ga", 0.0, 0.5, 0.1115], ["Ga", 0.1667, 0.8333, 0.1115], ["Ga", 0.0, 0.0, 0.1115], ["Ga", 0.1667, 0.3333, 0.1115], ["Ga", 0.3333, 0.6667, 0.1115], ["Ga", 0.3333, 0.1667, 0.1115], ["Ga", 0.5, 0.5, 0.1115], ["Ga", 0.6667, 0.8333, 0.1115], ["Ga", 0.5, 0.0, 0.1115], ["Ga", 0.6667, 0.3333, 0.1115], ["Ga", 0.8333, 0.6667, 0.1115], ["Ga", 0.8333, 0.1667, 0.1115], ["N", 0.1667, 0.6667, 0.1252], ["N", 0.3333, 1.0, 0.1252], ["N", 0.1667, 0.1667, 0.1252], ["N", 0.3333, 0.5, 0.1252], ["N", 0.5, 0.8333, 0.1252], ["N", 0.5, 0.3333, 0.1252], ["N", 0.6667, 0.6667, 0.1252], ["N", 0.8333, 1.0, 0.1252], ["N", 0.6667, 0.1667, 0.1252], ["N", 0.8333, 0.5, 0.1252], ["N", 0.0, 0.8333, 0.1252], ["N", 1.0, 0.3333, 0.1252], ["Ga", 0.1667, 0.6667, 0.1672], ["Ga", 0.3333, 1.0, 0.1672], ["Ga", 0.1667, 0.1667, 0.1672], ["Ga", 0.3333, 0.5, 0.1672], ["Ga", 0.5, 0.8333, 0.1672], ["Ga", 0.5, 0.3333, 0.1672], ["Ga", 0.6667, 0.6667, 0.1672], ["Ga", 0.8333, 1.0, 0.1672], ["Ga", 0.6667, 0.1667, 0.1672], ["Ga", 0.8333, 0.5, 0.1672], ["Ga", 0.0, 0.8333, 0.1672], ["Ga", 1.0, 0.3333, 0.1672], ["N", 0.0, 0.5, 0.181], ["N", 0.1667, 0.8333, 0.181], ["N", 0.0, 0.0, 0.181], ["N", 0.1667, 0.3333, 0.181], ["N", 0.3333, 0.6667, 0.181], ["N", 0.3333, 0.1667, 0.181], ["N", 0.5, 0.5, 0.181], ["N", 0.6667, 0.8333, 0.181], ["N", 0.5, 0.0, 0.181], ["N", 0.6667, 0.3333, 0.181], ["N", 0.8333, 0.6667, 0.181], ["N", 0.8333, 0.1667, 0.181], ["Ga", 0.0, 0.5, 0.223], ["Ga", 0.1667, 0.8333, 0.223], ["Ga", 0.0, 0.0, 0.223], ["Ga", 0.1667, 0.3333, 0.223], ["Ga", 0.3333, 0.6667, 0.223], ["Ga", 0.3333, 0.1667, 0.223], ["Ga", 0.5, 0.5, 0.223], ["Ga", 0.6667, 0.8333, 0.223], ["Ga", 0.5, 0.0, 0.223], ["Ga", 0.6667, 0.3333, 0.223], ["Ga", 0.8333, 0.6667, 0.223], ["Ga", 0.8333, 0.1667, 0.223], ["N", 0.1667, 0.6667, 0.2367], ["N", 0.3333, 1.0, 0.2367], ["N", 0.1667, 0.1667, 0.2367], ["N", 0.3333, 0.5, 0.2367], ["N", 0.5, 0.8333, 0.2367], ["N", 0.5, 0.3333, 0.2367], ["N", 0.6667, 0.6667, 0.2367], ["N", 0.8333, 1.0, 0.2367], ["N", 0.6667, 0.1667, 0.2367], ["N", 0.8333, 0.5, 0.2367], ["N", 0.0, 0.8333, 0.2367], ["N", 1.0, 0.3333, 0.2367], ["H", 0.3333, 1.0, 0.2586], ["H", 0.1667, 0.1667, 0.2586], ["H", 0.3333, 0.5, 0.2586], ["H", 0.5, 0.8333, 0.2586], ["H", 0.6667, 0.6667, 0.2586], ["H", 0.6667, 0.1667, 0.2586], ["H", 0.8333, 0.5, 0.2586], ["H", 0.0, 0.8333, 0.2586], ["H", 1.0, 0.3333, 0.2586], ["O", 0.6308, 0.8235, 0.641], ["O", 0.8206, 0.8488, 0.6871], ["O", 0.5049, 0.3145, 0.7277], ["Ga", 0.1458, 0.6608, 0.66], ["N", 0.3886, 0.7957, 0.9064], ["N", 0.3065, 0.9372, 0.8606], ["Ta", 0.6396, 0.6676, 0.6673], ["Ga", 0.3574, 0.8311, 0.7639], ["N", 0.769, 0.4452, 0.8057], ["Ta", 0.0334, 0.5848, 0.7256], ["Ta", 0.6855, 0.1645, 0.6577], ["N", 0.8346, 0.6754, 0.9596], ["Ga", 0.2407, 0.6316, 0.8911], ["Ga", 0.8071, 0.3961, 0.7677], ["N", 0.3954, 0.6849, 0.9612], ["O", 0.9731, 0.428, 0.7482], ["O", 0.54, 0.1163, 0.9051], ["Ga", 0.8515, 0.0147, 0.9413], ["Ta", 0.0902, 0.9769, 0.7827], ["Ta", 0.588, 0.7466, 0.8675], ["N", 0.1316, 0.8116, 0.6447], ["O", 0.018, 0.0714, 0.8032], ["O", 0.6733, 0.0291, 0.6876], ["Ga", 0.4563, 0.9556, 0.8823], ["O", 0.4654, 0.5453, 0.8765], ["Ga", 0.3661, 0.9699, 0.8232], ["O", 0.7859, 0.5593, 0.9107], ["N", 0.5372, 0.0178, 0.6391], ["O", 0.5241, 0.7281, 0.6892], ["O", 0.9294, 0.4847, 0.8568], ["O", 0.0378, 0.4966, 0.6387], ["Ta", 0.3348, 0.4297, 0.8488], ["O", 0.995, 0.0062, 0.9635], ["Ga", 0.8436, 0.711, 0.7614], ["O", 0.6847, 0.204, 0.7601], ["O", 0.6487, 0.3536, 0.8627], ["O", 0.7319, 0.9155, 0.8008], ["O", 0.6766, 0.3188, 0.6435], ["O", 0.0104, 0.1387, 0.6977], ["O", 0.9732, 0.8932, 0.7462], ["O", 0.2305, 0.4875, 0.9145], ["O", 0.397, 0.0047, 0.7503], ["O", 0.644, 0.2794, 0.9615], ["O", 0.9612, 0.774, 0.7938], ["O", 0.7024, 0.8448, 0.9611], ["Ta", 0.6675, 0.1661, 0.9343], ["Ta", 0.1284, 0.9087, 0.8731], ["Ga", 0.0247, 0.2466, 0.8163], ["N", 0.1408, 0.0018, 0.6875], ["O", 0.5432, 0.1258, 0.8222], ["O", 0.9959, 0.5123, 0.9608], ["Ta", 0.5241, 0.8266, 0.9357], ["O", 0.8819, 0.2102, 0.7924], ["Ga", 0.0892, 0.0534, 0.7219], ["O", 0.2778, 0.5975, 0.8533], ["N", 0.8266, 0.5475, 0.7426], ["O", 0.5514, 0.8841, 0.7655], ["O", 0.057, 0.5603, 0.9091], ["O", 0.5204, 0.5323, 0.6418], ["O", 0.9979, 0.2528, 0.9052], ["O", 0.9992, 0.9823, 0.6406], ["Ga", 0.8, 0.4291, 0.8858], ["Ta", 0.565, 0.727, 0.787], ["O", 0.7039, 0.0156, 0.9208], ["O", 0.3698, 0.6305, 0.7799], ["Ta", 0.6765, 0.6253, 0.9339], ["O", 0.8637, 0.1911, 0.9588], ["N", 0.5103, 0.5001, 0.9551], ["O", 0.2198, 0.0713, 0.9016], ["O", 0.9855, 0.703, 0.6966], ["Ga", 0.0916, 0.3995, 0.6659], ["O", 0.1628, 0.3708, 0.961], ["Ta", 0.4043, 0.1753, 0.7548], ["O", 0.1235, 0.8177, 0.9605], ["Ta", 0.7332, 0.0695, 0.7712], ["N", 0.1602, 0.3075, 0.6459], ["N", 0.0548, 0.8104, 0.9098], ["O", 0.3675, 0.8996, 0.6839], ["Ta", 0.5869, 0.3128, 0.8246], ["N", 0.6225, 0.7397, 0.911], ["O", 0.2754, 0.108, 0.9603], ["Ga", 0.8223, 0.0099, 0.7016], ["O", 0.9744, 0.0163, 0.9132], ["O", 0.4408, 0.3563, 0.8334], ["O", 0.8153, 0.6955, 0.6437], ["O", 0.1889, 0.7216, 0.7447], ["O", 0.5254, 0.6572, 0.8259], ["Ta", 0.9446, 0.5907, 0.8247], ["O", 0.1977, 0.4024, 0.8164], ["Ga", 0.2758, 0.98, 0.6655], ["Ta", 0.9783, 0.6592, 0.9365], ["O", 0.2521, 0.0107, 0.8006], ["O", 0.8407, 0.1847, 0.6395], ["O", 0.043, 0.0033, 0.8558], ["O", 0.5398, 0.9911, 0.9605], ["O", 0.5667, 0.9006, 0.861], ["O", 0.0122, 0.7513, 0.8491], ["Ga", 0.345, 0.5067, 0.9455], ["O", 0.7679, 0.8112, 0.855], ["O", 0.6391, 0.5597, 0.6965], ["O", 0.2067, 0.2872, 0.8698], ["O", 0.3337, 0.708, 0.6424], ["N", 0.2067, 0.1253, 0.7534], ["Ta", 0.9757, 0.8241, 0.6705], ["O", 0.3088, 0.1338, 0.6434], ["O", 0.8233, 0.3304, 0.9157], ["N", 0.1103, 0.5362, 0.692], ["O", 0.9223, 0.1438, 0.8484], ["O", 0.8139, 0.0385, 0.7402], ["N", 0.6454, 0.6444, 0.7625], ["Ga", 0.0318, 0.1388, 0.8805], ["Ta", 0.4881, 0.8461, 0.6662], ["Ga", 0.635, 0.5033, 0.7337], ["O", 0.0779, 0.5763, 0.8049], ["Ga", 0.8689, 0.9662, 0.8323], ["O", 0.3364, 0.8136, 0.804], ["Ta", 0.0329, 0.3864, 0.9309], ["Ga", 0.2566, 0.6134, 0.8125], ["O", 0.4902, 0.2822, 0.7861], ["Ta", 0.1262, 0.9898, 0.9358], ["Ga", 0.1326, 0.1408, 0.6615]]}, "definitions": "The barrier for holes is the channel's valence edge less the insulator's, and that for electrons is the insulator's conduction edge less the channel's. By our own rule, the glass's valence edge passes over one filled level for every 20 anions, which in oxides usually puts it 0.2 to 0.7 eV under the highest, and with nitrogen can put it further. Its conduction edge passes over up to as many empty levels that are spread over fewer than ten atoms.", "run_times": ["r²SCAN and HSE06 on the channel's crystal (4 atoms): 11 s on 16 vCPUs (Intel Xeon).", "melt, quench and vibrations of the glass with PET-MAD, 6 runs (107 atoms): 861 to 2,246 s each on 4 vCPUs (AMD EPYC, Intel Xeon).", "r²SCAN relaxation of the glass in the DFT code, 6 runs (107 atoms): 145 to 1,886 s each on 16 vCPUs (AMD EPYC).", "levels of the glass in the DFT code, once with HSE06 and twice with dielectric-dependent PBE0, 6 runs (107 atoms): 310 to 446 s each on 16 vCPUs (AMD EPYC, Intel Xeon).", "melt and quench of the insulator on the channel with PET-MAD, 10 runs (289 atoms): 1,033 to 3,364 s each on 16 vCPUs (AMD EPYC).", "r²SCAN relaxation of the stack in the DFT code, 10 runs (379 atoms): 379 to 850 s each on 16 vCPUs (AMD EPYC, Intel Xeon)."]}